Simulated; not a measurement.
{"formula": "Rb2AgInBr6", "space_group": "P2_1/c", "property": "refractive index and optical absorption", "method": {"name": "r²SCAN+rVV10 by independent particles, moved to HSE06's gap, without excitons, local fields, phonons or spin–orbit coupling", "program": "dft", "known_error": "In our tests on 54 crystals with direct gaps over 1.2 eV, it missed the refractive index measured below the gap by 3% on average, while Abbe numbers were about a quarter too high, and absorption near the edge was often only half the measured."}, "notes": ["The onsets share the error of HSE06's gap. In our tests on 80 compounds of Cu or Ag, HSE06 missed the measured gap by 0.35 eV on average, and was usually too narrow.", "The remaining notes are on the crystal's structure and ground state.", "r²SCAN+rVV10 puts Cu's and Ag's filled d levels too high, so such a compound's gap is typically 1 to 2 eV too narrow, and can close."], "caution": "Some of these results are doubtful; see the notes after them.", "values": {"refractive_index_at_long_wavelengths": 1.98, "electronic_permittivity": 3.92, "refractive_index_at_589_nm": 2.11, "refractive_index_at_589_nm_by_polarisation": {"at 5° from a": 2.1, "along b": 2.1, "nearly perpendicular to the ab plane": 2.12}, "birefringence_at_long_wavelengths": 0.01, "birefringence_at_589_nm": 0.02, "abbe_number": null, "onset_of_direct_absorption_at_1_per_μm_eV": 2.53, "onset_above_band_gap_eV": 0.57, "onset_of_direct_absorption_at_10_per_μm_eV": 3.21, "direct_absorption_at_589_nm_per_μm": 0.12, "efficiency_of_an_ideal_solar_cell_0.5_μm_thick_by_direct_absorption_percent": 11.4}, "structure": {"cell": {"a": 7.506, "b": 7.692, "c": 13.2, "beta": 124.23}, "sites": [["Rb", "4e", 0.2305, 0.0598, 0.7498], ["Ag", "2a", 0, 0, 0], ["In", "2d", 0.5, 0, 0.5], ["Br", "4e", 0.1756, 0.1972, 0.468], ["Br", "4e", 0.2768, 0.7079, 0.4734], ["Br", "4e", 0.3174, -0.004, 0.2569]], "relaxed_in": "r²SCAN+rVV10", "starting_structure": "a calculated one from the Alexandria database"}, "ground_state": {"method": "r²SCAN+rVV10", "program": "dft", "energy_above_hull_meV_per_atom": 0, "magnetic_order": "none"}, "notes_on_the_results": {"notes": ["Every transition is moved up by 0.62 eV, which makes the least direct gap 1.96 eV, as in HSE06. That is also its band gap.", "The transition across r²SCAN+rVV10's least direct gap, at Γ, is forbidden or nearly so: its Kane energy 2|p|²/m is under 0.01 eV. The first transition at that point whose mean Kane energy is 1 eV or more lies 1.02 eV higher.", "Direct absorption that is under 1 per μm, but can still matter in a thick piece, begins at the least direct gap of 1.96 eV.", "Some polarisation reaches 1 per μm at 2.46 eV, and at 2.59 eV all of them do, a spread of 0.13 eV. The first polarisation lies nearly perpendicular to the ab plane and the last at 6° from a, 89° apart.", "Up to 9 eV, the mean ε₂, smoothed by 0.1 eV, has peaks of 3.3 at 3.8 eV and 3.7 at 7.0 eV.", "Light of 589 nm lies above the direct gap, so the index there is the real part of a complex one, which we haven't tested and which can change fast with the wavelength. The mean index rises by 0.1201 from 656 to 486 nm, for an Abbe number of 9.2, which doesn't count, since the crystal absorbs at or near those wavelengths.", "Sunlight (AM1.5G) offers 15.4 mA/cm² above the band gap of 1.96 eV, of which a film 500 nm thick on a mirror, with no reflection at its front, absorbs 7.5. With only the radiative loss of a perfect absorber with that gap, a film's efficiency would be 11.4%.", "The remaining notes are on the crystal's structure and ground state.", "Learned potentials relaxed some other structures of this formula and put them higher, and DFT didn't calculate them, so one may still be lower."]}, "run_times": {"this_property": ["HSE06 single point with band energies (20 atoms, 24 k-points, bands at 5 k-points): 46 s on 32 vCPUs (Intel Xeon).", "r²SCAN+rVV10 single point with independent-particle optics (20 atoms, 36 k-points, 201 bands, k·p interpolation between the k-points): 21 s on 16 vCPUs (AMD EPYC).", "r²SCAN+rVV10 single point with independent-particle optics (20 atoms, 36 k-points, 1 k-point for the optics, 33 empty bands): 12 s on 16 vCPUs (AMD EPYC).", "Together these used 33 vCPU-minutes."]}}